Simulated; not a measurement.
{"material": "amorphous Si₈₈Na₁₂ oxide", "family": "silicate glasses and oxynitrides", "design": {"base": "Si", "second": "Na", "second_percent": 12, "third": null, "third_percent": 0, "fourth": null, "fourth_percent": 0, "nitrogen": 0}, "nominal_atomic_percent": {"Na": 4.26, "O": 64.54, "Si": 31.21}, "method": "One cell of this glass, which learned potentials quenched from the melt and DFT then relaxed. One cell's values scatter about the glass's. Springs kept the hot anions from pairing. So fast a quench leaves more disorder than a real glass has, and the composition may really crystallise or unmix. VASP then calculated the cells in r²SCAN+rVV10 at one k-point, without spin. A cell counts as relaxed if no force is over 0.15 eV/Å. A learned potential proposes how the ions follow a strain or a field, and directions in which it slides are pinned. That can leave one cell's modulus a fifth too high. The moduli are Voigt's averages, an upper bound. Neighbours are counted within 1.32 times the cation's usual distance to its three nearest anions, and their means are over the cations. The mean bond length averages each kind of bond's median. The formation energy is from the elements' crystals and molecules, whose runs had their own cutoff and k-meshes, with no correction. The electrons' responses are plain r²SCAN's. The spectrum is of independent electrons on a finer mesh, with the empty bands raised by HSE06's shift. Tauc's line is fitted where α is 30,000 to 200,000 per cm, and no gap is given where it ends well below the cells' lowest transitions. The index is at 633 nm, from ε∞ in a finite field, with that spectrum's dispersion.", "check_against_measurements": {"summary": "Against measurements on dense films and bulk glasses of oxides and oxynitrides, this method's mean error, and its root-mean-square error in a change, were: density 1% low and 5% (45 cases); Young's modulus 18% low and 21% (29 cases); index 1% high and 3% (34 cases); dielectric constant κ 3% low and 37% (76 cases); Tauc gap 13% low and 23% (31 cases, and 1 with no value). Over amorphous materials of all sorts, they were 1% high and 2% for 50 bond lengths, and 1% high and 13% for 53 coordination numbers. No formation energy or thermal conductivity was compared.", "properties": {"density": {"bar": "met", "least_change_taken_as_resolved": "12%"}, "Young's modulus": {"bar": "missed, with an error in a change of 21% (23% among films), against a bar of 11% and 64% for predicting no change", "least_change_taken_as_resolved": "26%"}, "refractive index": {"bar": "missed, with an error in a change of 4.1% among films, against a bar of 3.5% and 19% for predicting no change", "least_change_taken_as_resolved": "7%"}, "dielectric constant κ": {"bar": "missed, with an error in a change of 37% (45% among films), against a bar of 15% and 90% for predicting no change", "least_change_taken_as_resolved": "45%"}, "Tauc gap": {"bar": "missed, with an error in a change of 23%, against a bar of 9% and 39% for predicting no change", "least_change_taken_as_resolved": "26%"}, "mean bond length": {"bar": "missed, with an error in a change of 2.7% among films, against a bar of 2% and 22% for predicting no change", "least_change_taken_as_resolved": "4%"}, "mean coordination number": {"bar": "missed, with an error in a change of 13% (15% among films), against a bar of 10% and 69% for predicting no change", "least_change_taken_as_resolved": "17%"}}}, "atoms_in_the_cell": {"Na": 4, "O": 64, "Si": 31}, "density_g_per_cm3": 2.434, "youngs_modulus_gpa": 68.661, "mean_coordination": 4.343, "mean_bond_length_angstrom": 1.783, "formation_energy_ev_per_atom": -2.907, "static_dielectric_constant": 4.771, "refractive_index": 1.502, "tauc_gap_ev": 7.084, "bulk_modulus_gpa": 40.705, "shear_modulus_gpa": 28.166, "electronic_dielectric_constant": 2.23, "hse06_gap_between_levels_at_gamma_ev": 5.803, "failures": [], "structure_from_the_learned_potential": {"cubic_cell_side_angstrom": 11.093, "positions_angstrom": {"Na": [[10.398, 0.846, 2.605], [4.946, 2.833, 3.256], [3.6, 3.662, 8.199], [6.379, 1.68, 6.525]], "O": [[1.821, 0.119, 9.922], [4.293, 5.002, 2.061], [3.728, 9.511, 3.778], [10.717, 2.407, 11.068], [9.172, 2.746, 3.464], [4.472, 8.551, 6.433], [6.065, 9.646, 3.366], [0.094, 6.958, 7.409], [0.139, 3.868, 4.628], [11.027, 0.952, 5.363], [2.084, 10.766, 1.796], [4.474, 5.919, 6.938], [1.757, 8.892, 0.082], [6.5, 0.029, 1.227], [9.029, 7.38, 6.186], [5.672, 6.151, 0.012], [0.239, 7.48, 4.795], [9.244, 5.009, 7.447], [2.003, 2.627, 5.848], [8.155, 7.099, 0.672], [9.023, 2.796, 8.907], [8.34, 1.346, 10.981], [6.031, 7.637, 2.073], [0.325, 9.324, 9.039], [5.139, 4.864, 4.59], [5.844, 10.039, 8.133], [10.254, 0.509, 9.386], [3.939, 1.527, 9.322], [4.375, 4.002, 10.669], [1.015, 0.567, 7.565], [5.444, 3.555, 6.95], [4.594, 11.092, 5.759], [1.535, 8.259, 2.569], [10.152, 8.856, 0.178], [6.458, 8.659, 10.613], [0.448, 6.883, 10.345], [1.702, 5.151, 6.41], [10.975, 9.878, 3.792], [4.303, 10.14, 10.232], [2.643, 4.732, 4.044], [6.671, 2.329, 4.505], [8.357, 9.415, 1.919], [8.078, 0.416, 3.267], [9.072, 2.867, 6.077], [0.047, 2.949, 7.448], [2.959, 6.124, 0.015], [5.779, 2.031, 10.748], [8.979, 5.133, 4.803], [4.781, 7.792, 8.897], [10.091, 7.617, 2.494], [3.889, 1.689, 1.218], [1.998, 10.53, 5.305], [4.169, 7.137, 3.68], [2.342, 2.687, 10.641], [3.266, 1.081, 3.64], [1.618, 5.176, 8.968], [7.084, 2.474, 1.91], [1.374, 2.184, 1.914], [6.936, 5.78, 6.328], [0.876, 4.585, 0.473], [10.79, 9.462, 6.338], [3.313, 10.454, 7.892], [3.936, 8.756, 1.507], [2.528, 7.332, 7.746]], "Si": [[4.049, 5.551, 3.6], [3.342, 0.031, 9.367], [2.397, 9.174, 1.528], [6.888, 1.483, 0.623], [9.168, 8.196, 1.289], [4.831, 8.519, 2.91], [0.557, 10.933, 8.948], [9.58, 3.427, 7.529], [1.079, 2.965, 0.456], [2.656, 1.145, 2.108], [9.617, 3.653, 4.717], [5.553, 4.912, 6.197], [3.436, 10.82, 4.588], [5.396, 9.161, 9.52], [4.118, 7.367, 7.488], [7.674, 2.016, 3.374], [0.761, 1.794, 6.541], [10.585, 7.842, 6.207], [1.65, 4.125, 5.175], [7.192, 10.36, 2.484], [9.579, 1.799, 10.084], [4.341, 5.351, 0.449], [4.617, 10.049, 7.019], [0.163, 8.279, 3.383], [4.108, 2.379, 10.779], [0.388, 10.465, 5.247], [0.394, 8.489, 10.441], [1.46, 6.141, 7.648], [1.507, 5.678, 10.543], [8.516, 5.835, 6.204], [6.541, 7.392, 0.585]]}}, "structure_relaxed_by_dft": {"cubic_cell_side_angstrom": 11.067, "positions_angstrom": {"Na": [[10.38, 0.846, 2.615], [4.937, 2.834, 3.227], [3.549, 3.649, 8.18], [6.338, 1.658, 6.514]], "O": [[1.801, 0.129, 9.91], [4.292, 4.986, 2.055], [3.733, 9.507, 3.755], [10.688, 2.387, 11.036], [9.146, 2.754, 3.433], [4.475, 8.529, 6.417], [6.081, 9.604, 3.402], [0.074, 6.943, 7.401], [0.137, 3.871, 4.605], [11.005, 0.96, 5.337], [2.094, 10.734, 1.779], [4.444, 5.901, 6.929], [1.788, 8.86, 0.063], [6.48, 0.003, 1.24], [8.989, 7.384, 6.152], [5.668, 6.144, 0.015], [0.255, 7.461, 4.796], [9.218, 5.01, 7.417], [2.007, 2.629, 5.832], [8.162, 7.082, 0.652], [8.993, 2.792, 8.884], [8.31, 1.324, 10.959], [6.054, 7.616, 2.082], [0.333, 9.294, 9.007], [5.126, 4.841, 4.586], [5.831, 10.025, 8.128], [10.211, 0.499, 9.349], [3.91, 1.532, 9.279], [4.383, 3.991, 10.635], [1.016, 0.572, 7.544], [5.408, 3.53, 6.953], [4.584, 0.008, 5.757], [1.557, 8.225, 2.556], [10.158, 8.862, 0.199], [6.453, 8.649, 10.597], [0.435, 6.865, 10.336], [1.692, 5.149, 6.391], [10.963, 9.852, 3.766], [4.291, 10.137, 10.226], [2.635, 4.732, 4.026], [6.651, 2.336, 4.502], [8.36, 9.384, 1.937], [8.071, 0.423, 3.261], [9.051, 2.866, 6.05], [0.046, 2.955, 7.427], [2.953, 6.108, 0.02], [5.757, 1.992, 10.703], [8.941, 5.135, 4.777], [4.76, 7.782, 8.889], [10.088, 7.572, 2.489], [3.881, 1.696, 1.215], [1.998, 10.499, 5.298], [4.18, 7.123, 3.682], [2.334, 2.695, 10.615], [3.256, 1.089, 3.636], [1.612, 5.163, 8.951], [7.037, 2.457, 1.903], [1.362, 2.173, 1.917], [6.902, 5.764, 6.323], [0.862, 4.575, 0.49], [10.749, 9.455, 6.319], [3.292, 10.408, 7.882], [3.962, 8.725, 1.499], [2.509, 7.331, 7.731]], "Si": [[4.046, 5.538, 3.594], [3.32, 0.035, 9.347], [2.419, 9.142, 1.515], [6.857, 1.457, 0.62], [9.171, 8.173, 1.29], [4.846, 8.497, 2.915], [0.547, 10.906, 8.922], [9.55, 3.427, 7.507], [1.066, 2.954, 0.46], [2.65, 1.141, 2.102], [9.59, 3.66, 4.689], [5.526, 4.888, 6.195], [3.432, 10.803, 4.582], [5.38, 9.15, 9.515], [4.099, 7.353, 7.476], [7.652, 2.018, 3.366], [0.761, 1.798, 6.523], [10.55, 7.833, 6.196], [1.646, 4.123, 5.158], [7.191, 10.324, 2.499], [9.542, 1.787, 10.057], [4.338, 5.337, 0.444], [4.606, 10.025, 7.01], [0.185, 8.248, 3.375], [4.095, 2.372, 10.742], [0.388, 10.444, 5.225], [0.409, 8.474, 10.415], [1.445, 6.133, 7.633], [1.497, 5.662, 10.527], [8.48, 5.837, 6.18], [6.547, 7.378, 0.586]]}}, "run_times": ["melt and quench on the learned potential PET-MAD-S 1.6 (with VASP's single points, to correct its pressure), 5 runs (99 atoms): 3,536 to 7,192 s each on 4 vCPUs (AMD EPYC, Intel Xeon).", "r²SCAN+rVV10 relaxation in VASP, 6 runs (99 to 102 atoms): 527 to 3,554 s each on 16 vCPUs (AMD EPYC).", "r²SCAN response to a field in VASP, 4 runs (99 atoms): 1,320 to 2,521 s each on 16 vCPUs (AMD EPYC).", "r²SCAN response to a field in VASP (again, by damped steps, as the Born charges had missed their sum rule), 3 runs (99 atoms): 953 to 2,327 s each on 16 vCPUs (AMD EPYC, Intel Xeon).", "r²SCAN+rVV10 force constants in VASP, 4 runs (99 atoms): 998 to 1,374 s each on 16 vCPUs (AMD EPYC, Intel Xeon).", "r²SCAN+rVV10 elastic constants in VASP, 6 runs (99 to 102 atoms): 1,428 to 3,071 s each on 16 vCPUs (AMD EPYC, Intel Xeon).", "HSE06 levels in VASP, 4 runs (99 atoms): 138 to 206 s each on 16 vCPUs (AMD EPYC, Intel Xeon).", "r²SCAN optical spectrum in VASP, 4 runs (99 atoms): 458 to 613 s each on 16 vCPUs (AMD EPYC, Intel Xeon).", "melt and quench on the learned potential PET-MAD-S 1.6 (102 atoms): 4,654 s on 4 vCPUs (AMD EPYC)."]}